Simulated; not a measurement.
{"formula": "MnTa3S8", "space_group": "P6_3mc", "property": "magnetic ground state among collinear orders", "method": {"name": "r²SCAN", "program": "dft", "known_error": "On metals of V to Ni other than oxides and halides in our tests, it told rightly whether a magnet has a net moment or is an antiferromagnet in 82 of 96, made strong magnets' net moments 14% too large on average, and gave moments to 13 of 22 that have no magnetic order. Its competing phases and elements may have used any of our builds. Put on one zero, their energies agreed within 0.13 meV per atom in nine of ten, but about one magnetic run in fifty ended in another state."}, "notes": ["The moments are spins alone, and a site's is that within a sphere whose radius is about 0.4 of its atom's shortest bond.", "The values with spin–orbit coupling rest on a further run, with no atom moved and the spins started along c. All the others leave it out.", "Moments that are too large can reverse the polarisation's sign, as they do in iron.", "In our tests r²SCAN made most magnetic metals' net moments too large, a few by over half. A weak moment can be several times too large, and even a large one may not be real.", "Without a U, r²SCAN can turn an insulating sulfide or selenide with moments into a metal, as r²SCAN did GaV₄S₈ in our tests, though most such metals had no gap in HSE06 either."], "caution": "Some of these results are doubtful; see the notes after them.", "structure": {"cell": {"a": 6.937, "c": 11.701}, "sites": [["Mn", "2b", "1/3", "2/3", 0], ["Ta", "6c", 0.1664, 0.8336, 0.2534], ["S", "2a", 0, 0, 0.128], ["S", "2b", "1/3", "2/3", 0.3781], ["S", "6c", 0.1655, 0.8345, 0.8702], ["S", "6c", 0.4966, 0.5034, 0.1286]], "relaxed_in": "r²SCAN", "starting_structure": "a calculated one from the Alexandria database"}, "values": {"magnetic_order": "ferromagnetic", "kind_of_order_is_decided_in_this_method": true, "net_moment_μB_per_formula_unit": 4.41, "magnetisation_T": 0.21, "site_moments_μB": {"Mn": 4.04}, "spin_polarisation_at_fermi_level_percent": -1, "with_spin_orbit": {"sizes_of_spin_moments_μB": {"Mn": 4.05}, "net_spin_moment_μB_per_formula_unit": 4.78}, "without_it_on_the_same_k_points": {"sizes_of_spin_moments_μB": {"Mn": 4.05}, "net_spin_moment_μB_per_formula_unit": 4.79}, "list_of_orders": [{"order": "spins opposed in 2/3 of the Mn–Mn pairs at 6.94 Å and 2/3 at 7.09 Å", "energy_meV_per_magnetic_atom": -6.0}, {"order": "spins opposed in 2/3 of the Mn–Mn pairs at 6.94 Å and half at 7.09 Å", "energy_meV_per_magnetic_atom": -4.9}, {"order": "spins opposed in 2/3 of the Mn–Mn pairs at 6.94 Å and 1/3 at 7.09 Å", "energy_meV_per_magnetic_atom": -3.0}, {"order": "spins opposed in none of the Mn–Mn pairs at 6.94 Å and all at 7.09 Å", "energy_meV_per_magnetic_atom": -2.6}, {"order": "parallel spins", "energy_meV_per_magnetic_atom": 0}]}, "ground_state": {"method": "r²SCAN", "program": "dft", "energy_above_hull_meV_per_atom": 27}, "notes_on_the_results": {"notes": ["By their coarse meshes of k-points, the list's energies can be several meV off.", "The polarisation is averaged over about 0.1 eV, and is negative since it favours the minority spin.", "This is the lowest state found from eight collinear starts. The list's distances and energies, per Mn, are from rougher runs with fewer k-points, on the structure relaxed from parallel spins. With the full k-points, and relaxed only where that promised a gain, the best other state lies 8.2 meV per Mn higher. The list leaves out further states, from −2.2 up."]}}